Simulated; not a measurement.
{"material": "amorphous Mo₅₅B₁₇Ni₁₇Co₁₁", "nominal_atomic_percent": {"B": 17.0, "Co": 11.0, "Mo": 55.0, "Ni": 17.0}, "how_its_cells_were_made": "The learned potential PET-OMat-S 1.0 cooled 6 melts of about 100 atoms (starting temperature 3700 to 4100 K) at 100 to 110 K/ps, with its pressure corrected to DFT's, to 45% of their starting temperature, and then to 300 K in a few ps. VASP, in r²SCAN at one k-point, with collinear spin from a ferromagnetic start, then relaxed each glass's atoms and volume at 0 K. So fast a quench leaves more disorder than a real glass has, and the composition may really crystallise or unmix.", "cell": "Number 2 of 6. One cell's values scatter about the glass's.", "atoms_in_the_cell": {"B": 17, "Co": 11, "Mo": 55, "Ni": 17}, "structure": {"method": "A learned potential's quench, relaxed in r²SCAN by VASP.", "cubic_cell_side_angstrom": 10.836, "positions_angstrom": {"B": [[9.6, 3.68, 5.41], [6.58, 8.71, 0.81], [3.28, 4.28, 0.04], [2.23, 8.45, 7.94], [1.42, 9.94, 1.66], [0.64, 7.61, 7.2], [5.24, 0.18, 5.39], [0.26, 6.75, 1.55], [6.97, 3.33, 2.55], [9.46, 0.26, 7.98], [6.71, 7.13, 4.23], [8.49, 6.33, 6.79], [0.65, 2.52, 1.78], [6.63, 3.79, 4.28], [2.86, 1.31, 8.96], [10.52, 3.48, 8.41], [3.6, 7.29, 3.42]], "Co": [[6.7, 7.4, 6.43], [4.55, 1.16, 10.3], [6.49, 5.31, 2.86], [4.79, 8.03, 0.26], [7.97, 8.66, 2.22], [0.35, 8.62, 5.47], [8.17, 0.15, 3.08], [9.28, 1.63, 4.46], [4.75, 3.66, 3.38], [6.01, 9.79, 6.92], [4.44, 1.57, 2.03]], "Mo": [[3.59, 1.76, 4.61], [4.83, 5.78, 4.72], [7.73, 6.14, 8.96], [8.48, 3.96, 7.37], [0.6, 1.44, 9.04], [4.52, 5.78, 9.65], [1.96, 0.9, 2.72], [0.87, 4.41, 6.52], [9.14, 10.36, 5.8], [0.51, 2.99, 4.12], [4.02, 9.9, 8.89], [6.8, 9.61, 4.41], [8.21, 4.23, 0.88], [4.15, 5.86, 1.65], [2.55, 3.73, 2.23], [5.4, 3.22, 6.09], [10.39, 10.11, 3.2], [6.13, 8.1, 8.92], [0.93, 0.46, 5.05], [10.22, 5.75, 8.43], [6.61, 1.53, 8.78], [1.57, 5.73, 0.04], [8.9, 2.12, 9.66], [2.19, 2.12, 6.84], [8.61, 6.43, 2.66], [6.31, 1.57, 3.78], [8.38, 8.31, 10.22], [0.47, 7.95, 9.49], [10.7, 3.53, 10.75], [2.36, 6.92, 5.65], [5.29, 3.72, 0.88], [8.46, 10.61, 0.69], [0.73, 10.11, 7.52], [6.79, 1.68, 0.8], [3.04, 9.9, 6.26], [2.44, 2.12, 0.24], [2.21, 9.04, 3.71], [2.33, 7.86, 1.44], [4.38, 3.26, 8.95], [7.24, 1.3, 6.25], [4.24, 7.37, 7.39], [1.84, 5.89, 3.38], [10.65, 4.75, 2.27], [9.33, 8.31, 7.56], [4.53, 1.06, 7.37], [1.81, 10.15, 10.24], [1.93, 3.95, 8.99], [9.28, 2.14, 2.04], [6.75, 6.41, 0.59], [4.68, 8.39, 5.03], [3.74, 10.13, 1.14], [8.75, 7.93, 4.82], [10.22, 5.97, 5.38], [10.17, 1.95, 6.73], [10.51, 8.8, 0.98]], "Ni": [[3.53, 4.88, 7.09], [8.65, 3.95, 3.68], [7.79, 10.21, 8.52], [2.88, 4.11, 4.95], [2.95, 7.8, 9.73], [5.92, 5.22, 7.46], [1.93, 6.32, 8.16], [6.11, 10.32, 1.99], [9.74, 6.2, 0.12], [0.13, 0.72, 0.8], [0.01, 7.58, 3.31], [6.79, 3.94, 9.61], [10.03, 10.24, 9.66], [7.47, 5.37, 5.25], [5.57, 7.83, 2.63], [4.32, 10.49, 3.6], [6.12, 10.19, 10.37]]}}, "density": {"method": "The volume that VASP's r²SCAN gave after the learned potential's quench.", "known_error": "Against 31 measured amorphous metals it was 3% high on average, and its root-mean-square error in a change was 9%.", "g_per_cm3": 9.28}}